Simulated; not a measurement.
{"formula": "Ag2ScF6", "space_group": "Pnnm", "property": "plasma frequency and Fermi velocity", "method": {"name": "r²SCAN", "program": "The DFT code and BoltzTraP2 26.3.1", "known_error": "In our tests on 28 metals, its plasma frequencies missed the measured ones by 13% in the median and were mostly too high, most of all in the magnets Fe and FeSn, at 1.7 and 2.6 times the measured."}, "notes": ["BoltzTraP2 interpolated the bands from 336 irreducible k-points. The sums over the Fermi surface are at 300 K, without spin–orbit coupling. The plasma frequency is Drude's, unscreened. All electrons are taken to have one mean free path λ, which isn't calculated. Correlations that make electrons heavier are left out.", "These are the figures of the magnetic order that is given, and can change much with that order.", "The remaining notes are on the crystal's structure and ground state.", "Without a U, r²SCAN can turn an insulating oxide or halide with moments into a metal.", "r²SCAN can give a metal moments that are too large, or that the real one lacks, and can choose the wrong order."], "caution": "Some of these results are doubtful; see the notes after them.", "values": {"plasma_frequency_eV": 0.21, "rms_fermi_velocity_1e5_m_per_s": 0.75, "resistivity_times_mean_free_path_1e-16_ohm_m2": 924, "lowest_plasma_frequency_eV": 0.12, "highest_plasma_frequency_eV": 0.3, "resistivity_times_mean_free_path_along_best_axis_1e-16_ohm_m2": 511, "resistivity_times_mean_free_path_along_worst_axis_1e-16_ohm_m2": null, "spin_polarisation_of_current_percent": -100}, "structure": {"cell": {"a": 5.149, "b": 5.91, "c": 9.569}, "sites": [["Ag", "4e", 0, 0, 0.1896], ["Sc", "2c", 0, 0.5, 0], ["F", "4g", 0.1676, 0.1843, 0], ["F", "8h", 0.2309, 0.6268, 0.1505]], "relaxed_in": "r²SCAN", "starting_structure": "a calculated one from the Alexandria database"}, "ground_state": {"method": "r²SCAN", "program": "dft", "energy_above_hull_meV_per_atom": 69, "magnetic_order": "ferromagnetic", "kind_of_order_is_decided_in_this_method": false}, "notes_on_the_results": {"notes": ["The plasma frequency is 0.30 eV along c, 0.17 along a and 0.12 along b, with a root mean square of 0.21.", "The resistivity times λ is 511 × 10⁻¹⁶ Ω m² along c, 1200 along a and 2200 along b, with a harmonic mean of 924. A product of over 999 isn't given as a value, since it is only rough, and the k-mesh's noise can make it far too low.", "The mean plasma frequency is 0.00 eV for the majority spin and 0.21 eV for the minority spin, which add in squares. In these sums the two spins have 0.00 and 0.05 states per eV and atom. With one relaxation time, the current's spin polarisation is 100%, in favour of the minority spin.", "A plasma frequency under 0.2 eV may be mostly the k-mesh's noise.", "In this method it has few carriers, whose number rests on a slight overlap of the bands, so these figures are only rough.", "The remaining notes are on the crystal's structure and ground state.", "The magnetic order is undecided, since the lowest states are too close to rank with confidence."]}, "run_times": {"this_property": ["r²SCAN single point with band energies, 5 runs (18 atoms, 384 k-points, spin-polarised): from 34 s (bands at 56 k-points) to 55 s (bands at 320 k-points) on 16 vCPUs (AMD EPYC), summing to 3.8 min.", "BoltzTraP2, band interpolation and Boltzmann transport, 3 runs (18 atoms, 5 bands): from 2 s (56 irreducible k-points) to 3 s (336 irreducible k-points) on 4 vCPUs (Intel Xeon), summing to 7 s.", "Together these used 62 vCPU-minutes."]}}